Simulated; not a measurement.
{"property": "local vibrational modes of a defect", "host": "bulk 2H-WSe₂", "formula": "WSe2", "defect": "O on a site of Se paired with an interstitial H", "symbol": "O_Se–H_i", "charge": "0", "space_group_of_the_host": "P6_3/mmc", "series": ["Local modes of an interstitial H paired with another defect, in bulk 2H-WSe₂", "Local modes of O_Se–H_i in bulk 2H-WSe₂, by charge", "Local modes of O_Se–H_i(0) across hosts"], "method": "Every value is calculated by DFT, and not measured, in the plane-wave PAW program VASP 6.6.1, and is in the meta-GGA r²SCAN unless it's under another method's name. The cell has 120 sites, on the measured lattice (Schutte et al., Journal of Solid State Chemistry, 1987, doi:10.1016/0022-4596(87)90057-0), with one mean-value k-point, a cutoff of 500 eV and the PAW files H_GW, O_GW_new, Se_GW and W_sv_GW. Each run began with a rough one in PBEsol. The form and spin that it starts from were the lowest at this charge in HSE06, in a search of many sites, shapes and spins in our DFT code, on an earlier build, in which this charge is stable for some Fermi levels. That leaves out states whose carrier spreads into the host's bands. Such a search misses a lower form in about 4% of cases. r²SCAN relaxed that start, and moved each light atom (H#2 and O#1) by ±0.02 Å along three axes. The other force constants began as the perfect supercell's in r²SCAN, with guessed springs for new bonds. Those that a local mode needs were then calculated, by further moves along it, until at least 95% of it lay along calculated moves. That analysis is by our own code. To compare methods, r²SCAN, the screened hybrid HSE06 and the GGAs PBEsol and RPBE were each set to relax the defect in a cell of 72 sites with one k-point, and to move it there along the highest of those modes, up to three (only the highest of a degenerate set), allowing for a small change in their shape. All keep that one lattice. Each method's own would change its values. A stretch's anharmonic levels solve Schrödinger's equation on r²SCAN's curve along that mode alone. That leaves out its coupling to bends, rotation and the neighbours' own motion, which matters most for H between two atoms or in a strong hydrogen bond. There is no dispersion term, spin–orbit coupling, temperature or zero-point expansion of the lattice.", "lab_check": "For modes of H, r²SCAN passed a check against 43 measured lines, mostly stretches, in Si, Ge, III–V and II–VI compounds and oxides. Taking the anharmonic fundamental where one is given, it was 3.3% off on average and 12% at worst, and its changes between defects in one host were 15% off, with the right sign in all 61 that were over 3%. Ten of those stretches have only a harmonic value, which was 5% too high on average. With the same anharmonic shifts, HSE06 was about 4% off (mostly too high), PBEsol 6% (mostly too low) and RPBE 3%. For modes of heavier atoms, r²SCAN passed a check against 45 measured lines in semiconductors, with none in an oxide. It found no mode for one. Its harmonic values of the rest were 2.0% off on average and 9% at worst, and its changes between defects in one host were 8% off, with the right sign in 269 of the 270 that were over 3%. HSE06 was about 2% off, and PBEsol and RPBE 3 to 4% too low. Over both H and heavier atoms, 45 isotope shifts were 4.6% off. Most of the measured lines were read in abstracts, reviews and tables, and no mode in a gap of the host's bands was among them.", "known_error": "Most defects' modes in such crystals differ by under 3% between this cell and a smaller one. But among those for which the smaller was given up, as here, they differed by up to 15%, and no cell larger than this one was tried. Harder PAW files at 950 eV changed 115 defects' modes by 0.5% on average and 7% at most. Moving every atom changed three defects' by at most 0.2%. A mode near a band's edge can count as local in one cell and not in another, and one can be missed if it's weakly localised, above all in a gap, or if it lies mostly on a displaced neighbour. Under 1,000 cm⁻¹ HSE06's values, which come from its forces, are now and then rough. ", "definitions": "A local mode here lies outside the perfect crystal's phonon bands (over 1% above their top, or in a gap and 2.5% clear of them), and has at least 30% of its kinetic energy on the light atoms and their neighbours. The defect's other atoms may have modes of their own, which are given apart, and only where they were calculated and lie over 2% above the bands. The point group is that of the atoms within about 3 Å of the defect, to 0.05 Å. Modes that it makes degenerate are given as one, at their mean, since the cell's shape and its k-points can split them, and can lower the point group too. Wavenumbers are harmonic unless they're called anharmonic, and are for each element's commonest isotope. Whether a mode shows in infrared absorption or Raman scattering isn't calculated. A light atom's force constants and own wavenumbers are with every other atom held, along its three principal axes, and aren't lines of a spectrum. Its quartiles are those of the wavenumbers among which its kinetic energy along that axis is shared once all atoms move. Inside the host's bands these are rough, since they rest mostly on the perfect crystal's force constants, and are no sharp lines. A small v is a vacancy.", "notes": ["In the search this charge was stable over less than 0.15 eV of Fermi levels in HSE06, so it may not occur in equilibrium.", "In r²SCAN an empty level lies only 0.14 eV above a filled one of the same spin, which can soften its modes too much.", "In its shape's description a list of an atom's neighbours stops at twelve, so more can lie within its range of lengths.", "A smaller cell, of 72 sites, was tried first and given up. A light atom's bond came out 0.8% off the search's."], "structure_in_r²SCAN": {"shape": "One O lies 0.50 Å from a 3-fold site of Se, with 1 H at 0.98 Å and 3 W at 2.19 Å. One H lies between the sites, with 1 O at 0.98 Å, 3 W at 2.85 to 2.86 Å and 8 Se at 3.24 to 3.27 Å. Those two atoms are 0.98 Å apart.", "point_group": "C3v", "atoms_Å": {"O#1": "0.000 0.000 0.000", "H#2": "0.006 0.002 0.985", "W#3": "1.580 -0.916 -1.206", "W#4": "-0.005 1.830 -1.206", "W#5": "-1.588 -0.915 -1.208"}, "largest_force_left_eV/Å": 0.008}, "electrons_in_r²SCAN": {"net_spin_μB": 1, "moments_in_the_atoms'_spheres_μB": {"W#3": 0.09, "W#4": 0.09, "W#5": 0.1}, "least_gap_within_one_spin_at_the_k_point_eV": 0.14, "energies_of_other_net_spins_above_it_unrelaxed_with_72_sites_and_one_k_point_eV": {"3 μB": 1.7}}, "top_of_the_host's_phonon_bands_in_r²SCAN": "313 cm⁻¹, from the force constants of a perfect cell of 120 sites. Those lack the long-range field of the longest longitudinal optical waves, which may lie higher, or in a gap. Without that field a gap among the optical bands can also close, and a mode in it then isn't listed.", "local_modes": [{"r²SCAN_wavenumber_cm⁻¹": 3314, "degeneracy": 1, "lies": "958% above the host's phonon bands", "motion": "It mainly stretches O#1–H#2.", "shares_of_its_kinetic_energy": {"H#2": 0.94, "O#1": 0.06}, "moves_for_a_longest_of_1": {"O#1": "0.00 0.00 -0.06", "H#2": "0.01 0.00 1.00"}, "changes_of_bonds_with_those_moves": {"O#1–H#2": 1.06}, "direction_of_H#2's_move": "0° from the c axis", "isotopes_in_r²SCAN": [{"change": "D in place of H at H#2", "wavenumber_cm⁻¹": 2415, "shift_cm⁻¹": -898.5, "ratio_of_H's_to_D's": 1.372}, {"change": "¹⁸O in place of ¹⁶O at O#1", "wavenumber_cm⁻¹": 3303, "shift_cm⁻¹": -11.2}], "anharmonic_in_r²SCAN": {"fundamental_cm⁻¹": 2898, "change_from_the_harmonic_%": -12.6, "first_overtone_cm⁻¹": 5230, "fundamental_with_D_cm⁻¹": 2205, "ratio_of_H's_to_D's": 1.314, "change_in_O#1–H#2_in_Å_and_energy_in_eV": ["-0.264 2.949", "-0.132 0.484", "0.000 0.000", "0.132 0.225", "0.264 0.587", "0.396 0.845", "0.527 0.974", "0.659 1.029"], "notes": ["So large a change makes both values rough."]}, "by_method_with_72_sites_and_one_k_point_cm⁻¹": {"r²SCAN": 3229, "HSE06": 3344, "PBEsol": 3006, "RPBE": 3132}, "methods'_range_as_%_of_their_mean": 10.7}, {"r²SCAN_wavenumber_cm⁻¹": 779, "degeneracy": 2, "split_in_this_cell_into_cm⁻¹": [781, 776], "lies": "149% above the host's phonon bands", "motion": "H#2 moves across its bond to O#1: a bend, or wag.", "shares_of_its_kinetic_energy": {"H#2": 0.84, "O#1": 0.16}, "isotopes_in_r²SCAN": [{"change": "D in place of H at H#2", "wavenumber_cm⁻¹": 603, "shift_cm⁻¹": -176.0, "ratio_of_H's_to_D's": 1.292}, {"change": "¹⁸O in place of ¹⁶O at O#1", "wavenumber_cm⁻¹": 772, "shift_cm⁻¹": -6.9}], "by_method_with_72_sites_and_one_k_point_cm⁻¹": {"r²SCAN": 768, "HSE06": 784, "PBEsol": 741, "RPBE": 728}, "methods'_range_as_%_of_their_mean": 7.5}, {"r²SCAN_wavenumber_cm⁻¹": 438, "degeneracy": 1, "lies": "40% above the host's phonon bands", "shares_of_its_kinetic_energy": {"O#1": 0.86, "H#2": 0.06, "W#3": 0.03, "W#4": 0.02, "W#5": 0.02}, "moves_for_a_longest_of_1": {"O#1": "-0.03 0.00 0.99", "H#2": "-0.06 0.00 1.00", "W#3": "0.03 -0.02 -0.03"}, "changes_of_bonds_with_those_moves": {"O#1–W#3": 0.62, "O#1–W#4": 0.59, "O#1–W#5": 0.56}, "direction_of_O#1's_move": "2° from the c axis", "isotopes_in_r²SCAN": [{"change": "D in place of H at H#2", "wavenumber_cm⁻¹": 426, "shift_cm⁻¹": -11.8, "ratio_of_H's_to_D's": 1.028}, {"change": "¹⁸O in place of ¹⁶O at O#1", "wavenumber_cm⁻¹": 416, "shift_cm⁻¹": -21.6}], "by_method_with_72_sites_and_one_k_point_cm⁻¹": {"r²SCAN": 440, "HSE06": 448, "PBEsol": 435, "RPBE": 418}, "methods'_range_as_%_of_their_mean": 6.9}, {"r²SCAN_wavenumber_cm⁻¹": 354, "degeneracy": 2, "split_in_this_cell_into_cm⁻¹": [358, 350], "lies": "13% above the host's phonon bands", "shares_of_its_kinetic_energy": {"O#1": 0.77, "H#2": 0.15, "W#3": 0.02, "W#4": 0.02}, "isotopes_in_r²SCAN": [{"change": "D in place of H at H#2", "wavenumber_cm⁻¹": 326, "shift_cm⁻¹": -28.8, "ratio_of_H's_to_D's": 1.088}, {"change": "¹⁸O in place of ¹⁶O at O#1", "wavenumber_cm⁻¹": 338, "shift_cm⁻¹": -15.9}]}], "light_atoms_in_r²SCAN": [{"atom": "H#2", "neighbours_Å": {"O#1": 0.985}, "principal_axes": [{"axis": "-0.01 0.00 -1.00", "force_constant_eV/Å²": 38.3, "own_wavenumber_cm⁻¹": 3213, "quartiles_cm⁻¹": [3310, 3310, 3310]}, {"axis": "-0.99 -0.13 0.01", "force_constant_eV/Å²": 1.97, "own_wavenumber_cm⁻¹": 729, "quartiles_cm⁻¹": [780, 780, 780]}, {"axis": "0.13 -0.99 0.00", "force_constant_eV/Å²": 1.94, "own_wavenumber_cm⁻¹": 723, "quartiles_cm⁻¹": [780, 780, 780]}], "harmonic_zero_point_energy_saved_by_D_meV": 82}, {"atom": "O#1", "neighbours_Å": {"H#2": 0.985, "W#3": 2.189, "W#4": 2.192, "W#5": 2.195}, "principal_axes": [{"axis": "0.00 0.00 1.00", "force_constant_eV/Å²": 49.1, "own_wavenumber_cm⁻¹": 914, "quartiles_cm⁻¹": [440, 440, 440]}, {"axis": "0.99 -0.17 0.00", "force_constant_eV/Å²": 11.7, "own_wavenumber_cm⁻¹": 447, "quartiles_cm⁻¹": [360, 360, 360]}, {"axis": "0.17 0.99 0.00", "force_constant_eV/Å²": 11.5, "own_wavenumber_cm⁻¹": 443, "quartiles_cm⁻¹": [350, 350, 350]}]}], "bonds_by_method_with_72_sites_and_one_k_point_Å": {"O#1–H#2": {"r²SCAN": 0.99, "HSE06": 0.984, "PBEsol": 1.009, "RPBE": 0.998}}, "host_crystal": {"primitive_cell_Å": ["3.2820 0.0000 0.0000", "-1.6410 2.8423 0.0000", "0.0000 0.0000 12.9600"], "supercell_matrices": {"120 sites": [[0, -4, 0], [1, 0, 1], [-5, -3, 0]], "72 sites": [[-2, 2, 0], [-4, -2, 0], [1, 0, 1]]}}, "run_times": ["r²SCAN relaxation, force constants and local modes, in VASP, in the small cell (73 atoms): 11,367 s on 32 vCPUs (AMD EPYC).", "r²SCAN relaxation, force constants and local modes, in VASP, in the main cell (121 atoms): 16,206 s on 32 vCPUs (AMD EPYC).", "r²SCAN relaxation and displacements, in VASP, in the small cell (73 atoms): 1,258 s on 32 vCPUs (Intel Xeon).", "HSE06 relaxation and displacements, in VASP, in the small cell (73 atoms): 8,278 s on 32 vCPUs (Intel Xeon).", "PBEsol relaxation and displacements, in VASP, in the small cell (73 atoms): 1,000 s on 32 vCPUs (AMD EPYC).", "RPBE relaxation and displacements, in VASP, in the small cell (73 atoms): 700 s on 32 vCPUs (Intel Xeon).", "r²SCAN single point at another spin, in VASP, in the small cell (73 atoms): 224 s on 32 vCPUs (AMD EPYC)."]}